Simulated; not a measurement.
{"formula": "Pd2TiIn", "space_group": "Fm-3m", "property": "relaxed structure and ground state", "method": {"name": "r²SCAN", "program": "ABINIT 10.8.3", "in_general": "The crystal is relaxed with density functional theory in ABINIT, a plane-wave PAW code, using r²SCAN, a meta-GGA functional, with spin. DFT starts from a learned potential's guess (PET-MAD or PET-OMat) where that lies near the starting structure, and from the starting structure too where the guess goes far. A few collinear magnetic orders are tried wherever a moment survives, and the relaxation keeps the starting symmetry unless such an order lowers it. All this is at 0 K, for perfectly ordered crystals, without zero-point energy, spin–orbit coupling, a Hubbard U or long-range dispersion forces. ABINIT's PAW files are the JTH set, which was made with PBE."}, "structure": {"cell": {"a": 6.414}, "sites": [["Pd", "8c", 0.25, 0.25, 0.25], ["Ti", "4a", 0, 0, 0], ["In", "4b", 0.5, 0.5, 0.5]], "relaxed_in": "r²SCAN", "starting_structure": "a calculated one from the Materials Cloud three-dimensional crystals database, as copied in the data set Massive Atomic Diversity", "before_relaxation": {"space_group": "Fm-3m", "cell": {"a": 6.359}, "sites": [["Pd", "8c", 0.25, 0.25, 0.25], ["Ti", "4a", 0, 0, 0], ["In", "4b", 0.5, 0.5, 0.5]]}}, "values": {"volume_Å3_per_atom": 16.49, "density_g_per_cm3": 9.45, "formation_energy_eV_per_atom": -0.613, "band_gap_eV": 0.0, "magnetic_order": "none"}, "notes_on_the_results": {"notes": ["Relaxed Pd₂TiIn: space group Fm-3m, 4 atoms in the primitive cell, 16.49 Å³ per atom, 9.45 g/cm³", "Neighbours: Pd has 4 Ti at 2.78 Å, 4 In at 2.78 Å and 6 Pd at 3.21 Å. Ti has 8 Pd at 2.78 Å and 6 In at 3.21 Å. In has 8 Pd at 2.78 Å and 6 Ti at 3.21 Å.", "Formation energy: −0.613 eV per atom, from fcc Pd (space group Fm-3m, ferromagnetic in r²SCAN, unlike the real metal; the moments lower it by about 10 meV per atom), ω-Ti (space group P6/mmm, lower in r²SCAN than its usual form) and fcc In (space group Fm-3m).", "Magnetism: no moments. No lower state came from starting with parallel spins.", "Band gap (r²SCAN): none, so it is a metal. The density of states at the Fermi level, averaged over about 0.1 eV, is 0.85 per eV per atom."]}, "run_times": {"this_calculation": ["ABINIT, r²SCAN single point, 3 runs (4 atoms, light settings): from 46 s (7×7×7 k-mesh) to 2.0 min (4×4×4 k-mesh, spin-polarised) on 16 vCPUs (AMD EPYC), summing to 4.6 min.", "The learned potential PET-OMat, finite-difference Hessian to precondition DFT's relaxation, 2 runs (4 atoms): 7 s each on 4 vCPUs (Intel Xeon).", "ABINIT, r²SCAN relaxation, 2 runs (4 atoms, 2 steps): 97 s (7×7×7 k-mesh) and 3.4 min (12×12×12 k-mesh) on 16 vCPUs.", "ABINIT, r²SCAN single point with band energies (4 atoms, 9×9×9 k-mesh, bands at 72 k-points): 1.8 min on 16 vCPUs (AMD EPYC).", "Together these used 3.1 vCPU-hours."]}}